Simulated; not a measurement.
{"formula": "Ti3GeO7", "space_group": "P2_1/m", "property": "orbital make-up of the electronic states", "method": {"name": "r²SCAN+U (U = 1.4 eV on Ti), with Löwdin's projections of the states", "program": "our DFT code", "known_error": "In our tests on eleven compounds of Cr to Ni, VASP's U, which acts on other orbitals than our DFT code's, gave the d states 1 to 9 points more of the valence edge, in one made the lowest empty state another band's, and moved the d states' centre up by up to 0.4 eV and the anion's p down by up to 0.6 in the five where those were compared, while another choice of orbitals often changes a share by 10 to 60% of itself."}, "notes": ["Our DFT code projects the states on free atoms' orbitals, made orthogonal by Löwdin's method, and our own script averages over energy, so counts and shares are approximate.", "A shell's centre is the mean energy of the middle 80% of its filled states, over all its element's atoms, and its marks are the means around their 10% and 90% points. Its count includes its share of the bonds, so a formally empty shell has one too.", "What a shell has below the lowest energy that is counted, as in the 2s bands of N, O and F, is left out, so its count can be short.", "Energies are from the valence-band top, and states are counted down to −12 eV, or −17 for Ge 4s. A shell may have gaps between its marks, so its centre is a mean and needn't be a level. Weight in a distant band can pull a mark far out, and the centre too.", "The U lowers the filled states of the shell that it acts on and raises the empty ones, so these figures depend on its size.", "The shares of the highest filled and the lowest empty state are means over any states that are degenerate with them. Those within 0.3 eV can differ, since a flatter band nearby can outweigh that state.", "The rest of the states lies in shells that aren't named, such as most elements' outer s, or in no orbital, as between the atoms. Most metals' empty p shells aren't projected on, so their neighbours' counts and shares take in part of that weight.", "The remaining notes are on the crystal's structure and ground state.", "In our tests on oxides, the gap in r²SCAN with a U missed measured ones by 0.5 eV on average, and was about as often too wide as too narrow."], "values": {"filled_shells": {"Ti 3d": {"electrons_per_atom": 1.9, "centre_eV": -4.11, "lower_mark_eV": -5.4, "upper_mark_eV": -2.2}, "Ge 4s": {"electrons_per_atom": 1.7, "centre_eV": -4.61, "lower_mark_eV": -7.6, "upper_mark_eV": -0.2}, "Ge 4p": {"electrons_per_atom": 1.1, "centre_eV": -3.32, "lower_mark_eV": -5.3, "upper_mark_eV": -0.3}, "O 2p": {"electrons_per_atom": 4.9, "centre_eV": -3.34, "lower_mark_eV": -5.3, "upper_mark_eV": -1.6}}, "shares_within_0.3_eV_of_the_valence_band_top_percent": {"O 2p": 52, "Ge 4s": 29, "Ge 4p": 14, "Ti 3d": 3, "the rest": 2}, "shares_within_0.3_eV_of_the_conduction_band_bottom_percent": {"Ti 3d": 91, "O 2p": 6, "Ge 4p": 2, "the rest": 1}, "shares_of_the_highest_filled_state_percent": {"O 2p": 59, "Ge 4s": 26, "Ge 4p": 12, "Ti 3d": 2, "the rest": 1}, "shares_of_the_lowest_empty_state_percent": {"Ti 3d": 91, "Ge 4p": 5, "O 2p": 3}}, "structure": {"cell": {"a": 6.537, "b": 3.753, "c": 10.677, "beta": 96.82}, "sites": [["Ti", "2e", 0.0502, 0.25, 0.3936], ["Ti", "2e", 0.193, 0.25, 0.0642], ["Ti", "2e", 0.7417, 0.25, 0.1603], ["Ge", "2e", 0.4714, 0.25, 0.6206], ["O", "2e", 0.0639, 0.25, 0.2171], ["O", "2e", 0.2438, 0.25, 0.8803], ["O", "2e", 0.3475, 0.25, 0.4555], ["O", "2e", 0.4539, 0.25, 0.1275], ["O", "2e", 0.7451, 0.25, 0.334], ["O", "2e", 0.8565, 0.25, 0.9827], ["O", "2e", 0.9681, 0.25, 0.5738]], "relaxed_in": "r²SCAN+U (U = 1.4 eV on Ti)", "starting_structure": "a guess, made by putting other elements into another crystal's structure, and relaxing or resizing it with learned potentials"}, "ground_state": {"method": "r²SCAN+U", "program": "our DFT code", "energy_above_hull_meV_per_atom": 83, "magnetic_order": "none"}, "run_times": {"this_property": ["Our DFT code, r²SCAN+U single point with density of states (22 atoms, 84 k-points, 810-point k-mesh for the density of states): 49 s on 16 vCPUs (AMD EPYC)."]}}